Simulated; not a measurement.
{"formula": "IrAsBr2", "space_group": "P3m1", "property": "band gap", "method": {"name": "HSE06, without phonons or spin–orbit coupling, but for the values that name the coupling", "program": "dft", "known_error": "In our tests on nine compounds of Pd, Pt or Ir without moments, none an oxide, fluoride or chloride, HSE06 missed the measured gap by 0.3 eV on average, either way."}, "notes": ["In our tests on eight semiconductors of Ru or Ir, HSE06's gaps were 0.3 eV wider than measured on average, and r²SCAN's were the nearer in six.", "HSE06's band edges were sought on its k-mesh, at points where the ground state's bands lie at or near their edges, and where its own levels pointed to a narrower gap. So a place that symmetry doesn't fix is usually taken from those bands, and is only rough.", "The change that spin–orbit coupling makes to the gap is from HSE06 made self-consistent with it.", "Coordinates of k are in the reciprocal axes of the conventional cell."], "structure": {"cell": {"a": 3.712, "c": 7.999}, "sites": [["Ir", "1a", 0, 0, 0], ["As", "1b", "1/3", "2/3", 0.1309], ["Br", "1b", "1/3", "2/3", 0.4208], ["Br", "1c", "2/3", "1/3", 0.7985]], "relaxed_in": "r²SCAN+rVV10", "starting_structure": "a calculated one from the Alexandria database"}, "values": {"band_gap_eV": 2.26, "gap_type": "indirect", "valence_top_at": "near k = (0.2, 0, 0.2)", "conduction_bottom_at": "H", "least_direct_gap_eV": 2.81, "least_direct_gap_at": "near k = (0.32, 0.3, 0.5)", "band_gap_with_spin_orbit_eV": 2.09, "least_direct_gap_with_spin_orbit_eV": 2.55}, "ground_state": {"method": "r²SCAN+rVV10", "program": "dft", "energy_above_hull_meV_per_atom": 49, "band_gap_eV": 1.56, "band_gap_with_spin_orbit_eV": 1.37, "magnetic_order": "none"}, "run_times": {"this_property": ["HSE06 single point with band energies, 2 runs (4 atoms): 12 s (75 k-points, bands at 4 k-points) and 19 s (108 k-points, bands at 6 k-points) on 16 vCPUs (Intel Xeon).", "HSE06+SOC single point with band energies (4 atoms, 75 k-points, bands at 4 k-points): 1.8 min on 16 vCPUs (Intel Xeon).", "Together these used 37 vCPU-minutes."]}}